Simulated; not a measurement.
{"formula": "CaAgTi(PO4)3", "space_group": "R3c", "property": "band gap and magnetic moments under pressure", "method": {"name": "r²SCAN, from cells of slightly less and more volume with the shape and atoms relaxed, at 0 K", "program": "dft", "known_error": "In our tests of r²SCAN on nine mostly stiff crystals without moments, the gap's dE/d ln V was on average 1.0 eV from the measured one and its dE/dP 7 meV per GPa, though a soft crystal's error per GPa can be many times that, and those tests say nothing of a magnet's slopes."}, "notes": ["The remaining notes are on the crystal's structure and ground state.", "r²SCAN can choose the wrong magnetic order, or give one to a crystal that really has none."], "caution": "The crystal's structure or ground state is in some doubt; see the notes after the results.", "structure": {"cell": {"a": 8.716, "c": 21.679}, "sites": [["Ag", "6a", 0, 0, 0.0012], ["Ca", "6a", 0, 0, 0.1462], ["Ti", "6a", 0, 0, 0.2978], ["P", "18b", 0.008, 0.2993, 0.4007], ["O", "18b", 0.0005, 0.1854, 0.0665], ["O", "18b", 0.0138, 0.1918, 0.3444], ["O", "18b", 0.1281, 0.444, 0.1284], ["O", "18b", 0.1841, 0.4786, 0.3996]], "relaxed_in": "r²SCAN", "starting_structure": "a calculated one from the Materials Project"}, "values": {"gap_slope_with_pressure_meV_per_GPa": 12.7, "gap_slope_with_log_volume_eV": -1.41, "least_direct_gap_slope_with_log_volume_eV": -1.41, "log_moment_slope_with_log_volume": -0.24, "hydrostatic_bulk_modulus_GPa": 112}, "ground_state": {"method": "r²SCAN", "program": "dft", "energy_above_hull_meV_per_atom": 100, "band_gap_eV": 0.88, "magnetic_order": "antiferromagnetic", "kind_of_order_is_decided_in_this_method": false}, "notes_on_the_results": {"notes": ["With 2% less and more volume (steps of 0.02 in ln V), and the shape and atoms relaxed, in the same magnetic order, the pressure changes by +2.28 and −2.19 GPa, which is a bulk modulus of 112 GPa. Each 1% of volume changes a by 0.35% and c by 0.30%.", "The r²SCAN gap changes by +26 meV when squeezed and by −30 meV when stretched, so dE/d ln V is −1.41 eV and dE/dP is 12.7 meV per GPa.", "The least direct gap changes by +25 meV when squeezed and by −32 meV when stretched, so its dE/d ln V is −1.41 eV and its dE/dP is 12.6 meV per GPa.", "The integral of the spin density's size, which is 0.09 μB per atom, changes by +0.52% when squeezed and by −0.44% when stretched, so d ln m/d ln V is −0.24.", "The remaining notes are on the crystal's structure and ground state.", "The magnetic order is undecided, since the states that were compared may fill their orbitals differently.", "Without a U, the gap in r²SCAN of a compound with moments on an open d shell can be several times too narrow."]}, "run_times": {"this_property": ["r²SCAN relaxation in a fixed cell, 9 runs (36 atoms, 96 k-points, spin-polarised): from 54 s (1 step) to 9.9 min (4 steps) on 16 vCPUs, summing to 43 min.", "r²SCAN single point with band energies, 3 runs (36 atoms, 96 k-points, spin-polarised): from 1.7 min (bands at 51 k-points) to 5.1 min (bands at 50 k-points) on 16 vCPUs, summing to 9.7 min.", "Together these used 14 vCPU-hours."]}}